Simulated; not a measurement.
{"formula": "C13H14OS", "space_group": "P-1", "property": "refractive index and optical absorption", "method": {"name": "r²SCAN+rVV10 by independent particles, moved to HSE06's gap, without excitons, local fields, phonons or spin–orbit coupling", "program": "dft", "known_error": "In our tests on three crystals of molecules or rare-gas atoms the refractive index was 6 to 9% too high, partly because their relaxed cells are denser than the measured ones."}, "notes": ["Local fields, which are strong in a molecule or a molecular ion, would lower the index most along its bonds, and can halve the birefringence, though they hardly changed a carbonate's.", "The onsets rest on HSE06's gap, which is too narrow in such crystals, and leave out excitons, which lower a real edge and so take back much of that error, or reverse it. In our two tests, that gap lay 0.3 and 0.4 eV above the measured edge of absorption.", "Coordinates of k are in the reciprocal axes of the conventional cell.", "The remaining notes are on the crystal's structure and ground state.", "In a crystal of molecules, the gap in r²SCAN+rVV10 was typically 35 to 45% narrower than by G₀W₀ in our tests."], "structure": {"cell": {"a": 7.49, "b": 8.437, "c": 9.747, "alpha": 81.83, "beta": 75.76, "gamma": 62.47}, "sites": [["C", "2i", 0.0373, 0.2527, 0.4122], ["C", "2i", 0.0585, 0.6674, 0.4422], ["C", "2i", 0.1071, 0.7961, 0.3319], ["C", "2i", 0.194, 0.7196, 0.1845], ["C", "2i", 0.2076, 0.0109, 0.0895], ["C", "2i", 0.2341, 0.8452, 0.0729], ["C", "2i", 0.2334, 0.2857, 0.9835], ["C", "2i", 0.2568, 0.1131, 0.9701], ["C", "2i", 0.2804, 0.3822, 0.8658], ["C", "2i", 0.331, 0.0385, 0.8343], ["C", "2i", 0.3549, 0.8613, 0.8205], ["C", "2i", 0.3531, 0.3085, 0.7315], ["C", "2i", 0.3784, 0.139, 0.7158], ["H", "2i", 0.0335, 0.0785, 0.6691], ["H", "2i", 0.0465, 0.3689, 0.5912], ["H", "2i", 0.0765, 0.3447, 0.3348], ["H", "2i", 0.0691, 0.7784, 0.6249], ["H", "2i", 0.0875, 0.6808, 0.155], ["H", "2i", 0.1792, 0.1294, 0.4154], ["H", "2i", 0.1507, 0.0656, 0.1938], ["H", "2i", 0.1993, 0.543, 0.446], ["H", "2i", 0.1774, 0.3416, 0.0879], ["H", "2i", 0.2167, 0.8295, 0.3625], ["H", "2i", 0.263, 0.5152, 0.8762], ["H", "2i", 0.3375, 0.5958, 0.1839], ["H", "2i", 0.39, 0.3857, 0.64], ["H", "2i", 0.4335, 0.0819, 0.612], ["O", "2i", 0.3067, 0.7737, 0.9415], ["S", "2i", 0.4345, 0.7529, 0.672]], "relaxed_in": "r²SCAN+rVV10", "starting_structure": "a measured one from the Crystallography Open Database"}, "values": {"refractive_index_at_long_wavelengths": 1.88, "electronic_permittivity": 3.55, "refractive_index_at_589_nm": 2.0, "refractive_index_at_589_nm_by_polarisation": {"at 24° from a": 1.6, "at 48° from b": 2.07, "at 42° from b": 2.27}, "birefringence_at_long_wavelengths": 0.494, "birefringence_at_589_nm": 0.675, "abbe_number": 7.0, "onset_of_direct_absorption_at_1_per_μm_eV": 2.97, "onset_above_band_gap_eV": 0.09, "onset_of_direct_absorption_at_10_per_μm_eV": 3.01, "direct_absorption_at_589_nm_per_μm": 0, "efficiency_of_an_ideal_solar_cell_0.5_μm_thick_by_direct_absorption_percent": 4.5}, "ground_state": {"method": "r²SCAN+rVV10", "program": "dft", "energy_above_hull_meV_per_atom": 139, "magnetic_order": "none"}, "notes_on_the_results": {"notes": ["Every transition is moved up by 0.64 eV, which makes the least direct gap 2.97 eV, as in HSE06. The band gap in HSE06 is 2.88 eV, and without phonons nothing is absorbed between the two.", "The transition across r²SCAN+rVV10's least direct gap, at the zone-boundary point k = (0.5, 0.5, 0), is weak: its Kane energy 2|p|²/m is 0.58 eV, as a mean over polarisations. The first transition at that point whose mean Kane energy is 1 eV or more lies 1.27 eV higher. But absorption is strong just above that gap, so the transition across the least direct gap doesn't describe the edge.", "Some polarisation reaches 1 per μm at 2.97 eV, and at 3.22 eV all of them do, a spread of 0.25 eV. The first polarisation lies at 27° from c and the last at 29° from a, 90° apart.", "Up to 10 eV, the mean ε₂, smoothed by 0.1 eV, has 5 peaks, of which the lowest in energy and the most prominent are 3.2 at 3.2 eV, 5.1 at 4.3 eV, 3.6 at 5.2 eV and 3.1 at 6.4 eV.", "Sunlight (AM1.5G) offers 2.6 mA/cm² above the band gap of 2.88 eV, of which a film 500 nm thick on a mirror, with no reflection at its front, absorbs 1.9 by direct transitions. With only the radiative loss of a perfect absorber with that gap, a film's efficiency would be 4.5%.", "The remaining notes are on the crystal's structure and ground state.", "Its volume ends 8% smaller than in the measured structure from which it began. The calculation leaves out thermal and zero-point expansion."]}, "run_times": {"this_property": ["HSE06 single point with band energies (58 atoms, 18 k-points, bands at 6 k-points): 59 s on 32 vCPUs (Intel Xeon).", "r²SCAN+rVV10 single point with independent-particle optics (58 atoms, 48 k-points, 211 bands, k·p interpolation between the k-points): 32 s on 16 vCPUs (AMD EPYC).", "r²SCAN+rVV10 single point with independent-particle optics (58 atoms, 48 k-points, 1 k-point for the optics, 74 empty bands): 23 s on 16 vCPUs (AMD EPYC).", "Together these used 46 vCPU-minutes."]}}